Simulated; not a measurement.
{"formula": "Li2ScTiS4", "space_group": "P2/m", "property": "Bader charges", "method": {"name": "r²SCAN, with Bader's analysis of the density", "program": "our DFT code", "known_error": "In our tests on over 100 crystals, our DFT code's and VASP's mean charges of an element differed by 0.01 e in the median, and by about 0.3 e at most, in perchlorates, where our DFT code's match a calculation with all the electrons."}, "notes": ["A Bader charge is not an oxidation state: in a salt it's usually smaller, and in an alloy it also counts how the atoms share the space.", "Our own script averages the atoms' charges, and gives any maximum of the density on a bond between two like atoms of a non-metal or metalloid to those atoms.", "Electrons between the atoms, as in an electride, count as an atom's unless the density has a maximum there.", "The remaining notes are on the crystal's structure and ground state.", "Without a U, r²SCAN can turn an insulating sulfide or selenide with moments into a metal, as r²SCAN did GaV₄S₈ in our tests, though most such metals had no gap in HSE06 either.", "r²SCAN can give a metal moments that are too large, or that the real one lacks, and can choose the wrong order."], "caution": "The crystal's structure or ground state is in some doubt; see the notes after the results.", "structure": {"cell": {"a": 6.258, "b": 3.607, "c": 6.426, "beta": 109}, "sites": [["Li", "1a", 0, 0, 0], ["Li", "1e", 0.5, 0.5, 0], ["Sc", "1f", 0, 0.5, 0.5], ["Ti", "1g", 0.5, 0, 0.5], ["S", "2m", 0.2536, 0, 0.7408], ["S", "2n", 0.2622, 0.5, 0.2649]], "relaxed_in": "r²SCAN", "starting_structure": "a calculated one from the Alexandria database"}, "values": {"mean_charges_e": {"Li": 0.91, "Sc": 1.85, "Ti": 1.74, "S": -1.35}, "mean_basin_volumes_Å3": {"Li": 3.6, "Sc": 9.8, "Ti": 9.8, "S": 27.6}}, "ground_state": {"method": "r²SCAN", "program": "our DFT code", "energy_above_hull_meV_per_atom": 24, "magnetic_order": "ferromagnetic", "kind_of_order_is_decided_in_this_method": false}, "notes_on_the_results": {"notes": ["The remaining notes are on the crystal's structure and ground state.", "The magnetic order is undecided, since the lowest states are too close to rank with confidence."]}, "run_times": {"this_property": ["Our DFT code, r²SCAN single point with Bader charges (8 atoms, 672 k-points, spin-polarised): 59 s on 16 vCPUs (Intel Xeon)."]}}